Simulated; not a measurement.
{"step": "I2* → 2 I*", "face": "ε-TaN(10-11)", "about": "Part of a network of reactions for the thermal atomic layer deposition of TaN on itself. The slab was cut from the crystal at rev-vdW-DF2's lattice (a = 5.210, c = 2.913 Å), and is 9.2 Å thick, with its lowest 58% of atoms held and N outermost. In rev-vdW-DF2 it had the lowest surface energy of 12 endings with the film's own formula, of 4 low-index faces that aren't polar, each in its smallest cell. In rev-vdW-DF2's tests of this slab with Cl, CO and an adatom, a finer k-mesh than the energies' moved an energy of adsorption by up to 0.02 eV (0.7%), a wider cell (where the site was the same) by 0.006 eV (0.3%), and more held layers by 0.03 eV (1.1%), where the percentages are of those energies' mean size. Vibrations are taken on a rigid slab, so by the reduced mass the stretch of a bond to one of its N, other than H's, can be a quarter or more too low. The film is taken to be this form of the crystal, though it may grow in another, or be amorphous.", "method": "Plane-wave PAW DFT in our DFT code. rev-vdW-DF2 made the structures and vibrations, from starts that learned potentials proposed, and r²SCAN+rVV10, optB88-vdW and RPBE are single points on those structures. optB88-vdW is close kin to rev-vdW-DF2, so their agreement shows little, and RPBE has no dispersion, so it binds large fragments too weakly. A star marks what is adsorbed. Each fragment is alone in its cell on a clean face, where a film that grows is crowded and rough. Energies are electronic, with no zero-point energy unless they say so. The slab is Ta48N48, with its lowest 56 atoms held, in a cell of 1.12 nm² by 27.5 Å, with a dipole correction. Its k-mesh is 2×2 shifted for structures and 3×3 shifted for energies, which are extrapolated from a Gaussian smearing of 0.2 eV. Each energy had a search for lower electronic states. rev-vdW-DF2's also tested for a magnet, and the other methods have spin only where it found one. Wavenumbers are with the slab held still, so by the reduced mass the stretch of a bond to one of its atoms is too low, by up to about half where that atom is much the lighter. Reactants and products are each at their lowest found, and apart, from runs that aren't among those timed here. Free molecules and solids were relaxed in rev-vdW-DF2 too, in cells and meshes of their own, and each method has one cutoff for them and the slab. Atoms count as bonded within 1.22 times the sum of their covalent radii plus 0.1 Å, and hollows of different stacking aren't told apart.", "search": "The learned potential PET-MAD began 18 scans and 40 guesses with the bonds half made, and refined the lowest, which it also tried at 24 other places. Another learned potential climbed from 32 copies of the lowest tops. DFT tried 2 of the lowest paths, and a lower one may exist. Moves between sites and conformers are taken to be faster than the step. One calculator jumped between all these structures, which is the likely cause of any warning on its trajectory's energy.", "known_errors": ["Against 15 barriers of small molecules on Ru, Rh, Ir and NiAl, derived from measurements (three are those of functionals that match molecular beams, one of them RPBE), the mean absolute error was 0.41 eV (46% of the mean size) in rev-vdW-DF2, 0.50 (55%) in r²SCAN+rVV10, 0.35 (39%) in optB88-vdW and 0.16 (18%) in RPBE. On average rev-vdW-DF2 put the 7 from the gas 0.56 eV (77%) too low, the 5 splittings on the surface 0.29 eV (31%) too low and the 3 recombinations 0.28 eV (22%) too high. In rev-vdW-DF2, 29 differences between them of over 0.2 eV (0.87 on average) were 58% off, and 86% had the right sign. So rev-vdW-DF2 missed our pass mark (0.2 eV and 25%, with differences under 50% off and 85% right in sign). RPBE met it. Trends between faces are barely tested. No measured case had a halogen, a precursor or a large ligand, or was on Mo or a silicide.", "A random 162 steps were searched again on PET-MAD alone, about three times as hard and from another seed. In rev-vdW-DF2 its top was over 0.1 eV lower (about 14% of a typical barrier) in 24, and that much higher in 11. Only 10 of the lower ones were converged saddles that lead to the products, and those were at most 0.5 eV lower.", "As a test of the program alone, VASP made r²SCAN+rVV10 single points on the same structures for 1099 steps of smaller fragments without spin. Its barriers differed from our DFT code's by a mean 0.004 eV (0.6% of their mean size), and by at most 0.03."], "outcome": "On the lowest proposed path DFT found no saddle, and its start relaxed straight to the products. The top is no stationary point: DFT relaxed it with its reacting coordinates held where PET-MAD's path was highest, and with springs on any other bond within the adsorbate that was about to part. Its distances from the slab were held too, as a first relaxation slid away from that point or was otherwise unsound.", "top_above_the_free_molecule_eV": {"rev-vdW-DF2": -1.08, "r²SCAN+rVV10": -1.14, "optB88-vdW": -1.13, "RPBE": -0.44, "range": "0.70 eV, 74% of their mean size (0.06 eV without RPBE)", "signs": "agree"}, "rates": {"about": "By transition-state theory, at kT/h over the highest in free energy of the top and the two sides, with no tunnelling, diffusion or count of equivalent paths. Where two fragments meet, a constant is per site, and is to be multiplied by both coverages. The adsorbate's atoms vibrate harmonically on a rigid slab, with imaginary modes and those under 50 cm⁻¹ raised to that, which understates the entropy of what is loosely bound.", "°C": [200, 300, 400], "backward": {"rev-vdW-DF2_zero_point_change_to_the_top_eV": 0.0, "rev-vdW-DF2_prefactor_over_the_top_at_300_°C_per_s": "1.9e+12", "log10_rate_constant_per_s": {"rev-vdW-DF2": [-33.4, -25.4, -19.8], "r²SCAN+rVV10": [-38.2, -29.4, -23.2], "optB88-vdW": [-33.6, -25.6, -20.0], "RPBE": [-30.0, -22.6, -17.4], "range": [8.2, 6.8, 5.8], "range_without_RPBE": [4.8, 4.0, 3.4]}}}, "in_rev-vdW-DF2": {"apart": {"I*": "I to 2 Ta"}, "along_the_path": {"top": {"eV_against_the_top_on_the_structures_mesh": 0.0, "parting_I1–I2_Å": 2.87, "bonded": "I to 1 N and 1 Ta"}, "after": {"eV_against_the_top_on_the_structures_mesh": -4.28, "parting_I1–I2_Å": 5.87, "bonded": "I to 2 Ta (×2)"}}, "at_the_top": {"bonds_to_the_slab_Å": {"I2–N(s)": [2.55], "I2–Ta(s)": [2.83]}, "own_bonds_Å": {"I1–I2": 2.87}, "bader_charge_e": -0.22, "bader_charges_e": {"I1": -0.23, "I2": 0.01}, "work_function_eV": {"clean": 4.28, "with_it": 4.82}, "d_band_centre_of_the_bonded_atoms_when_clean_eV": 0.78, "largest_move_of_a_slab_atom_Å": 0.03, "wavenumbers_cm-1": "15i 11i 17 34 105 156", "structure_Å": "I1 0.00 0.00 3.72; I2 2.30 -0.19 2.01; Ta(s) 2.17 -1.39 -0.55; N(s) 3.85 -0.40 0.01"}}, "notes": ["I2* has no energy, as it relaxed to 2 I*.", "No barrier was sought between the gas and its adsorbed state."], "run_times": ["a search for a fragment's poses with the learned potential PET-MAD (98 atoms): 213 s on 16 vCPUs (Intel Xeon).", "a search for a step's saddles with the learned potential PET-MAD (98 atoms): 1,216 s on 16 vCPUs (Intel Xeon).", "rev-vdW-DF2 search for a saddle and its ends in our DFT code, with the learned potential PET-MAD choosing the steps, 2 runs (98 atoms): 1,848 to 3,262 s each on 16 vCPUs (Intel Xeon).", "rev-vdW-DF2 relaxation of a slab in our DFT code (96 atoms): 72 s on 16 vCPUs (AMD EPYC).", "rev-vdW-DF2 single point on a slab in our DFT code, with a search for lower electronic states, 3 runs (96 to 98 atoms): 88 to 754 s each on 16 vCPUs (AMD EPYC, Intel Xeon).", "r²SCAN+rVV10 single point on a slab in our DFT code, with a search for lower electronic states, 2 runs (96 to 98 atoms): 280 to 427 s each on 16 vCPUs (AMD EPYC, Intel Xeon).", "optB88-vdW single point on a slab in our DFT code, with a search for lower electronic states, 2 runs (96 to 98 atoms): 127 to 145 s each on 16 vCPUs (AMD EPYC, Intel Xeon).", "RPBE single point on a slab in our DFT code, with a search for lower electronic states, 2 runs (96 to 98 atoms): 103 to 110 s each on 16 vCPUs (Intel Xeon).", "searches for saddles and their ends with a learned potential, and not DFT (98 atoms): 33 s on one shared H100.", "rev-vdW-DF2 relaxation of a held top in our DFT code, with the learned potential PET-MAD choosing the steps, 2 runs (98 atoms): 148 to 178 s each on 16 vCPUs (AMD EPYC, Intel Xeon).", "rev-vdW-DF2 force constants of an adsorbate by finite differences in our DFT code (98 atoms): 345 s on 16 vCPUs (AMD EPYC)."]}